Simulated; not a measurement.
{"formula": "ZrFe2", "space_group": "Fd-3m", "property": "relaxed structure and ground state", "method": {"name": "r²SCAN+D4", "program": "dft", "in_general": "The crystal is relaxed with density functional theory in a plane-wave PAW code, using r²SCAN+D4, with spin. That is r²SCAN, a meta-GGA functional, with the D4 correction for dispersion forces. DFT starts from a learned potential's guess (PET-MAD or PET-OMat) where that lies near the starting structure, and from the starting structure too where the guess goes far. A few collinear magnetic orders are tried wherever a moment survives, and the relaxation keeps the starting symmetry unless such an order lowers it. All this is at 0 K, for perfectly ordered crystals, without zero-point energy, spin–orbit coupling or a Hubbard U. D4 adds an attraction between pairs of atoms, whose strength goes by their elements, their numbers of neighbours and their estimated charges, and a term for triples. For many elements the pairs' strength can change abruptly with the number of neighbours, which put steps of up to 40 meV per atom in the energies of their measured crystals as we scaled the cells. Such steps turned up with Be, Na, Mg, K, Ca, Cr, Mn, Fe, Co, Ni, Rb, Sr, Tc, Ru, Pd, In, Sn, Cs, Ba, Eu, Re, Os, Tl and Pb, though seldom with some of them. Smaller ones, of up to about 7 meV per atom, also turned up with some of the other elements, most often Mo and W.", "caveats": ["In our tests, without D4, r²SCAN made most magnetic metals' net moments too large, a few by over half. A weak moment can be several times too large, and even a large one may not be real.", "r²SCAN puts the magnetic metals Cr, Fe and Co too low in energy beside many of their compounds, so one that has been made can seem unstable, most of all where that element is among its competing phases. In our tests, the formation energies of CoSb, Co₂P, Zr₂Co, HfCo₂, FeGe, FeSi and Cr₃Si lay about 0.1 to 0.2 eV per atom above measured ones, but those of Pt's alloys with Cr or Fe (CrPt₃, FePt, FePt₃ and Fe₃Pt) lay about as far below."]}, "notes": ["r²SCAN puts the magnetic metals Cr, Fe and Co too low in energy beside many of their compounds, so one that has been made can seem unstable, most of all where that element is among its competing phases. In our tests, the formation energies of CoSb, Co₂P, Zr₂Co, HfCo₂, FeGe, FeSi and Cr₃Si lay about 0.1 to 0.2 eV per atom above measured ones, but those of Pt's alloys with Cr or Fe (CrPt₃, FePt, FePt₃ and Fe₃Pt) lay about as far below.", "In our tests, without D4, r²SCAN made most magnetic metals' net moments too large, a few by over half. A weak moment can be several times too large, and even a large one may not be real.", "The dispersion term of r²SCAN+D4 can change abruptly with an atom's number of neighbours. As we scaled measured crystals' cells, this put steps of up to 39 meV per atom in the energies of some with Fe. We didn't check this crystal or its elements' references for such a step. One could make its cell and energy wrong."], "values": {"volume_Å3_per_atom": 14.82, "density_g_per_cm3": 7.58, "formation_energy_eV_per_atom": -0.195, "band_gap_eV": 0.0, "magnetic_order": "ferrimagnetic", "net_spin_moment_μB_per_formula_unit": 3.54, "largest_atomic_spin_moment_μB": 2.49}, "structure": {"origin_choice": 2, "cell": {"a": 7.085}, "sites": [["Zr", "8a", 0.125, 0.125, 0.125], ["Fe", "16d", 0.5, 0.5, 0.5]], "relaxed_in": "r²SCAN+D4", "starting_structure": "a measured one from the Crystallography Open Database", "before_relaxation": {"space_group": "Fd-3m", "origin_choice": 2, "cell": {"a": 7.087}, "sites": [["Zr", "8a", 0.125, 0.125, 0.125], ["Fe", "16d", 0.5, 0.5, 0.5]]}}, "measured": ["Measured at an unlisted temperature: a = 7.087 Å (Brückner et al., Physica Status Solidi 23, 475, 1967; COD 1523305). The relaxed volume is 0.1% smaller."], "notes_on_the_results": {"notes": ["Relaxed ZrFe₂: space group Fd-3m, 6 atoms in the primitive cell, 14.82 Å³ per atom, 7.58 g/cm³", "Neighbours: Zr has 12 Fe at 2.94 Å and 4 Zr at 3.07 Å. Fe has 6 Fe at 2.50 Å and 6 Zr at 2.94 Å [icosahedron].", "Formation energy: −0.195 eV per atom, from ω-Zr (space group P6/mmm; r²SCAN+D4 puts this form 13 meV per atom lower than hcp Zr) and ferromagnetic bcc Fe (space group Im-3m).", "Magnetism: ferrimagnetic, with a net moment of 3.54 μB per formula unit (μ₀M = 0.928 T). The moments within atomic spheres, whose radii are about 0.4 of each atom's shortest bond and so grow with it, are Zr −0.71, Fe 2.49 μB.", "This is the lowest state found from seven collinear starts. On the structure relaxed from parallel spins, rougher runs with fewer k-points give the states these energies in meV per Fe, by the share of Fe–Fe pairs that are opposed: parallel on Fe with Zr opposed, 0; 1/4 at 2.50 Å and half at 4.34 Å, +154; 1/3 at 2.50 Å and 2/3 at 4.34 Å, +242; 2/3 at 2.50 Å and 1/3 at 4.34 Å, +391. With each relaxed and with the full k-points, the best other state whose large spins aren't parallel lies 150 meV per Fe higher. The list leaves out further states, from +392 up.", "Band gap (r²SCAN+D4): none, so it is a metal. The density of states at the Fermi level, averaged over about 0.1 eV, is 0.60 per eV per atom. Its spin polarisation is 10%, in favour of the majority spin."]}, "run_times": {"this_calculation": ["r²SCAN+D4 single point, 2 runs (6 atoms, spin-polarised): 13 s (5×5×5 k-mesh) and 14 s (7×7×7 k-mesh, light settings) on 4 vCPUs (AMD EPYC).", "r²SCAN+D4 relaxation (6 atoms, 432 k-points, spin-polarised, 6 steps): 21 s on 4 vCPUs (AMD EPYC).", "r²SCAN+D4 relaxation, 3 runs (12 atoms, spin-polarised): from 13 s (200 k-points, 4 steps) to 28 s (216 k-points, 6 steps) on 16 vCPUs (AMD EPYC), summing to 55 s.", "r²SCAN+D4 single point, 9 runs: from 6 s (6 atoms, 7×7×7 k-mesh, light settings) to 52 s (12 atoms, 256 k-points, spin-polarised, light settings) on 4 vCPUs (AMD EPYC), summing to 3.7 min.", "r²SCAN+D4 single point (12 atoms, 500 k-points, spin-polarised): 12 s on 16 vCPUs (AMD EPYC).", "r²SCAN+D4 single point with band energies (6 atoms, 1,024 k-points, bands at 96 k-points, spin-polarised): 28 s on 4 vCPUs (AMD EPYC).", "Together these used 38 vCPU-minutes."]}}